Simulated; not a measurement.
{"formula": "Ca2RhHfO6", "space_group": "P2_1/c", "property": "relaxed structure and formation energy", "method": {"name": "r²SCAN", "program": "dft", "known_error": "On oxides and halides in our tests, it missed measured formation enthalpies by 0.07 eV per atom and volumes by 1% on average. Its competing phases and elements may have used any of our builds. Put on one zero, their energies agreed within 0.13 meV per atom in nine of ten, but about one magnetic run in fifty ended in another state."}, "notes": ["A learned potential took the relaxation's first steps, and DFT finished it. No distortion of lower symmetry was looked for, except any that an order of spins or orbitals brings, so the crystal may be unstable against one.", "The values with spin–orbit coupling rest on a further run, with no atom moved and the spins started along c. All the others leave it out.", "The hull is built from a list of measured and predicted phases of these elements, in the same method. Most of those were relaxed by a learned potential and then loosely by DFT, which in a few left the potential's cell as it was.", "In our tests the cohesive energies of 22 transition metals missed by 0.4 eV per atom on average, and a compound carries its elements' errors in proportion.", "A label such as O1 counts that element's sites, in the structure's order.", "The formation energy is relative to fcc Ca, fcc Rh, hcp Hf and O₂ molecules.", "Our list of phases has no other structure of this formula, so none was compared.", "Without a U, r²SCAN can turn an insulating oxide or halide with moments into a metal.", "The magnetic orders were compared without spin–orbit coupling, which is strong on Rh, and can change which is lowest.", "r²SCAN can give a metal moments that are too large, or that the real one lacks, and can choose the wrong order."], "caution": "Some of these results are doubtful; see the notes after them.", "values": {"formation_energy_eV_per_atom": -2.748, "energy_above_hull_meV_per_atom": 38, "cohesive_energy_eV_per_atom": 6.05, "band_gap_eV": 0.0, "states_at_fermi_level_per_eV_per_atom": 0.17, "unenhanced_sommerfeld_coefficient_mJ_per_K2_per_mol_of_atoms": 0.39, "density_g_per_cm3": 6.34, "volume_Å3_per_atom": 11.99, "magnetic_order": "ferromagnetic", "kind_of_order_is_decided_in_this_method": true, "net_moment_μB_per_formula_unit": 1.0, "formation_energy_with_spin_orbit_eV_per_atom": -2.75, "band_gap_with_spin_orbit_eV": 0.0, "states_at_fermi_level_with_spin_orbit_per_eV_per_atom": 0.18, "dimensions_of_bonding": 3, "is_polar": false, "nearest_neighbours_Å": {"Rh–O": 1.98, "Hf–O": 2.05, "Ca–O": 2.35}, "neighbours": {"Ca": "8 O at 2.35 to 2.78 Å [1 more O at 3.21 Å]", "Rh": "6 O (2 at 1.98, 2 at 1.99 and 2 at 2.02 Å) [RhO₆ octahedron]", "Hf": "6 O (2 at 2.05, 2 at 2.06 and 2 at 2.08 Å) [HfO₆ octahedron]", "O1": "1 Rh at 1.99 Å, 1 Hf at 2.08 Å (Rh–O–Hf 150°) and 3 Ca (1 at 2.36, 1 at 2.60 and 1 at 2.74 Å)", "O2": "1 Rh at 2.02 Å, 1 Hf at 2.05 Å (Rh–O–Hf 149°) and 3 Ca (1 at 2.35, 1 at 2.57 and 1 at 2.78 Å)", "O3": "1 Rh at 1.98 Å, 1 Hf at 2.06 Å (Rh–O–Hf 149°) and 2 Ca at 2.35 and 2.43 Å"}, "shortest_distances_of_other_pairs_Å": {"Ca–Rh": 3.18, "Ca–Hf": 3.19, "Ca–Ca": 3.81, "Rh–Hf": 3.89}, "lowest_mixture_of_other_formulas": [{"formula": "CaHfO3", "space_group": "Pnma", "share_of_atoms": 0.5, "formation_energy_eV_per_atom": -3.654, "structure_is_from": "the Materials Project"}, {"formula": "CaRhO3", "space_group": "Cmcm", "share_of_atoms": 0.5, "formation_energy_eV_per_atom": -1.919, "structure_is_from": "the Materials Project"}], "energy_above_that_mixture_meV_per_atom": 38}, "structure": {"cell": {"a": 5.478, "b": 5.628, "c": 9.495, "beta": 125.02}, "sites": [["Ca", "4e", 0.2343, 0.0518, 0.7494], ["Rh", "2a", 0, 0, 0], ["Hf", "2d", 0.5, 0, 0.5], ["O", "4e", 0.1468, 0.2098, 0.4509], ["O", "4e", 0.243, 0.7041, 0.4481], ["O", "4e", 0.3386, 0.029, 0.2441]], "relaxed_in": "r²SCAN", "before_relaxation": {"source": "a calculated one from the Alexandria database", "space_group": "P2_1/c", "cell": {"a": 5.516, "b": 5.671, "c": 9.582, "beta": 124.67}, "sites": [["Ca", "4e", 0.2353, 0.0517, 0.7488], ["Rh", "2a", 0, 0, 0], ["Hf", "2d", 0.5, 0, 0.5], ["O", "4e", 0.1488, 0.2062, 0.4513], ["O", "4e", 0.2446, 0.7025, 0.4493], ["O", "4e", 0.3416, 0.0306, 0.2464]]}}, "notes_on_the_results": {"notes": ["The states at the Fermi level are averaged over about 0.1 eV. Its bands overlap so little that this average may be what gives it most of them, so they and the Sommerfeld coefficient are only rough.", "Through its 8 O, Ca shares faces with 1 Rh and 1 Hf, edges with 4 Ca, 2 Rh and 2 Hf, and corners with 6 Ca, 1 Rh and 1 Hf. Through its 6 O, Rh shares faces with 2 Ca, edges with 4 Ca, and corners with 2 Ca and 6 Hf. Through its 6 O, Hf shares faces with 2 Ca, edges with 4 Ca, and corners with 2 Ca and 6 Rh.", "Any gap is under 0.05 eV, as the valence and conduction bands touch or nearly do. They are at most 0.03 eV apart.", "With spin–orbit coupling any gap is at most 0.03 eV."]}, "run_times": {"relaxation_and_ground_state": ["The learned potential PET-MAD, first guess at the structure, which DFT may not use (20 atoms): 17 s on 4 vCPUs (Intel Xeon).", "r²SCAN single point (20 atoms, 36 k-points, spin-polarised): 24 s on 4 vCPUs (AMD EPYC).", "r²SCAN single point, 18 runs: from 10 s (20 atoms, 120 k-points, light settings) to 3.9 min (40 atoms, 224 k-points, spin-polarised) on 16 vCPUs (AMD EPYC), summing to 15 min.", "r²SCAN relaxation (20 atoms, 160 k-points, spin-polarised, 13 steps): 98 s on 16 vCPUs (AMD EPYC).", "r²SCAN single point with band energies, 5 runs (20 atoms, 448 k-points, spin-polarised): from 46 s (bands at 25 k-points) to 2.0 min (bands at 15 k-points) on 16 vCPUs, summing to 6.1 min.", "r²SCAN single point with density of states (20 atoms, 72 k-points, 576-point k-mesh for the density of states, spin-polarised): 57 s on 16 vCPUs (AMD EPYC).", "r²SCAN+SOC single point with density of states (20 atoms, 72 k-points, 576-point k-mesh for the density of states): 6.0 min on 16 vCPUs (AMD EPYC).", "r²SCAN+SOC single point with band energies (20 atoms, 72 k-points, bands at 22 k-points): 2.3 min on 16 vCPUs (AMD EPYC).", "Together these used 8.6 vCPU-hours."]}}